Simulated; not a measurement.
{"formula": "TiPd3", "space_group": "Pm-3m", "property": "Bader charges", "method": {"name": "r²SCAN, with Bader's analysis of the density", "program": "our DFT code", "known_error": "In our tests on over 100 crystals, our DFT code's and VASP's mean charges of an element differed by 0.01 e in the median, and by about 0.3 e at most, in perchlorates, where our DFT code's match a calculation with all the electrons."}, "notes": ["A Bader charge is not an oxidation state: in a salt it's usually smaller, and in an alloy it also counts how the atoms share the space.", "Our own script averages the atoms' charges, and gives any maximum of the density on a bond between two like atoms of a non-metal or metalloid to those atoms.", "Electrons between the atoms, as in an electride, count as an atom's unless the density has a maximum there.", "The remaining notes are on the crystal's structure and ground state.", "A real form can lie above another if it is made at high pressure or temperature. DFT can also misrank two forms, as r²SCAN puts rutile above anatase, and hcp Co above bcc."], "caution": "The crystal's structure or ground state is in some doubt; see the notes after the results.", "structure": {"cell": {"a": 3.893}, "sites": [["Ti", "1a", 0, 0, 0], ["Pd", "3c", 0, 0.5, 0.5]], "relaxed_in": "r²SCAN", "starting_structure": "a calculated one from the Materials Project"}, "values": {"mean_charges_e": {"Ti": 1.58, "Pd": -0.53}, "mean_basin_volumes_Å3": {"Ti": 9.6, "Pd": 16.5}}, "ground_state": {"method": "r²SCAN", "program": "our DFT code", "energy_above_hull_meV_per_atom": 9, "magnetic_order": "none"}, "notes_on_the_results": {"notes": ["The remaining notes are on the crystal's structure and ground state.", "The crystal lies 9 meV per atom above another structure of this formula, one from the Materials Project in space group P6_3/mmc."]}, "run_times": {"this_property": ["Our DFT code, r²SCAN single point with Bader charges (4 atoms, 3,456 k-points): 4 s on 4 vCPUs (AMD EPYC)."]}}